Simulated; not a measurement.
{"formula": "Ag2SiSe3", "space_group": "P2_1/c", "property": "point defect", "of": {"defect": "Se vacancy", "site": ["Se", "4e", 0.0387, 0.7473, 0.8476]}, "method": {"name": "DD-RSH-CAM supercell at one k-point, with the atoms held where r²SCAN left them after a search in PBEsol, and corrected for its size", "program": "VASP 6.6.1, with our DFT code for the band gap and the permittivities, and pydefect 0.10.1 for the correction", "known_error": "Seven anion vacancies' levels were 0.2 eV from measured ones on average."}, "notes": ["Charges from +2 to 0 were calculated, in a supercell of 48 atoms whose images lie 9.8 Å apart. There, at one mean-value k-point, away from Γ, VASP relaxed nine defect structures with PBEsol, and then, with r²SCAN, the best at each charge that the defect held. A relaxation stops, often at its first step in the second functional, once it is predicted to gain under 4 meV more in the first or 8 meV in the second, and that gain is counted. One that runs out of steps may have up to 50 meV left. The size correction (after Kumagai and Oba) uses a static permittivity of 10.3 to 12.2 by axis. Of two sites it is on the one that is lowest at a charge of +2, by 0.59 eV in PBEsol. Its other charges were started only there, and on another site its levels may differ.", "Only the nearest neighbours are listed, so longer bonds may be left out.", "The remaining notes are on the crystal's structure and ground state.", "r²SCAN puts Cu's and Ag's filled d levels too high, so such a compound's gap is typically 0.6 to 1.1 eV too narrow, and can close."], "caution": "Some of these results are doubtful; see the notes after them.", "values": {"host_band_gap_eV": 2.16, "stable_charges": [2, 0], "further_charges_may_be_stable": true, "transition_levels": [{"charges": "+2/0", "above_valence_band_eV": 0.59, "below_conduction_band_eV": 1.57}]}, "structure": {"cell": {"a": 6.865, "b": 6.967, "c": 13.838, "beta": 117.86}, "sites": [["Ag", "4e", 0.013, 0.1344, 0.3654], ["Ag", "4e", 0.266, 0.5412, 0.7605], ["Si", "4e", 0.341, 0.6551, 0.4993], ["Se", "4e", 0.0387, 0.7473, 0.8476], ["Se", "4e", 0.3448, 0.1772, 0.0239], ["Se", "4e", 0.3874, 0.6964, 0.1523]], "relaxed_in": "r²SCAN", "starting_structure": "a guess, made by putting other elements into another crystal's structure, and relaxing or resizing it with learned potentials"}, "ground_state": {"method": "r²SCAN", "program": "our DFT code", "energy_above_hull_meV_per_atom": 18, "magnetic_order": "none"}, "notes_on_the_results": {"notes": ["VASP then ran DD-RSH-CAM on three of the defect's structures and on the perfect cell, with the atoms held. Those are the states that were stable in r²SCAN or might become so, and the hybrid hasn't tested any other charge. The valence-band top is the perfect cell's highest level, moved by r²SCAN's step from its k-point to the true top, and the gap of 2.2 eV is DD-RSH-CAM's by our DFT code. DD-RSH-CAM's share of exact exchange falls from 100% at short range to 14% at long range, which is the inverse of the crystal's electronic permittivity, and is half way between at 0.4 Å.", "As the Fermi level rises through the gap, the defect's charge seems to go from +2 to 0. (+2/0) lies 0.59 eV above the valence-band top and 1.57 eV below the conduction-band bottom. It takes more than one electron at once (negative U), and there the charge +1 lies 0.18 eV higher. No negative state was found to be stable in the gap.", "Counting from the valence-band top, the study from r²SCAN's energies, in HSE06's gap of 1.7 eV, has (+2/0) at 0.17 eV. That puts (+2/0) 1.51 eV below HSE06's conduction-band bottom.", "At a charge of +2, one Ag atom nearby moves 1.0 Å away from the site, and then has 4 Se at 2.55 to 3.09 Å, while 3 other Ag atoms move 0.6 to 1.0 Å away from the site. At a charge of 0, one Ag atom nearby moves 1.3 Å, and then has 3 Se at 2.66 to 2.95 Å, 1 Si at 2.73 Å and 2 Ag at 2.76 to 2.98 Å, while 2 other Ag atoms move 0.7 to 0.8 Å.", "It didn't settle on every site, so a lower one may have been missed. No run was made at a negative charge, since the search stops where PBEsol shows no level of the defect's own for more electrons, so such a state isn't ruled out.", "The study in r²SCAN has these doubts, which the hybrid hasn't tested. A separate search, for the crystal's doping limits, found this defect lower, with a formation energy at the valence-band top of 4.21 eV at a charge of −2, though perhaps on another site. So a stable charge or a level may be missing or wrong here.", "The remaining notes are on the crystal's structure and ground state.", "An estimate puts this formula's other structure higher. It rests on a stored DFT result in our DFT code's r²SCAN+rVV10, shifted by a fit to the scale of our DFT code's r²SCAN. Only the shift depends on a structure that a learned potential relaxed."]}, "run_times": {"this_property": ["Our DFT code, r²SCAN DFPT permittivity and Born charges with their ground state (24 atoms, 48 k-points, further k-points of its own for the field's response): 5.1 min on 16 vCPUs (AMD EPYC).", "Our DFT code, RPA@r²SCAN dielectric matrix at one q-point with its ground state (24 atoms, 2 k-points, 2,441 empty bands, 100 eV screening cutoff): 2.7 min on 16 vCPUs (AMD EPYC).", "Our DFT code, DD-RSH-CAM single point (24 atoms, 36 k-points): 8.2 min on 32 vCPUs (AMD EPYC).", "Our DFT code, DD-RSH-CAM's screened stand-in single point with band energies (24 atoms, 36 k-points, bands at 3 k-points): 12 min on 32 vCPUs (AMD EPYC).", "Our DFT code, r²SCAN single point (24 atoms, 18 k-points): 22 s on 4 vCPUs (AMD EPYC).", "Our DFT code, HSE06 single point with band energies (24 atoms, 36 k-points, bands at 3 k-points): 8.3 min on 32 vCPUs (AMD EPYC).", "Our DFT code, r²SCAN single point with band energies (24 atoms, 36 k-points, bands at 4 k-points): 13 s on 16 vCPUs (AMD EPYC).", "Our DFT code, r²SCAN DFPT Γ-point phonons, permittivity and Born charges with their ground state (24 atoms, 48 k-points, further k-points of its own for the field's response): 8.9 min on 16 vCPUs (AMD EPYC).", "pydefect, finite-size charge corrections, 10 runs: 2 to 3 s each on 4 vCPUs (AMD EPYC), summing to 21 s.", "Its runs, timed or not, include those on the perfect crystal, and the semilocal search for the defect's structures."]}}